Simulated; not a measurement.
{"title": "Co-reactant's ligand exchange, on α-cristobalite SiO₂(101) with 4.9 single silanols per nm²: first WCl₅ binds at O–H and loses Cl as HCl; then H₂O replaces the grafted group's Cl with OH, releasing HCl; and in this step H₂O replaces the grafted group's Cl with OH, releasing HCl", "sort": "co-reactant's ligand exchange", "process": "Steps of this sort occur in a co-reactant's half-cycle of atomic layer deposition. These molecules and this surface are one of many combinations that were calculated for comparison, and need not be a working process.", "equation": "O–WCl₃(OH)* + H₂O → O–WCl₂(OH)₂* + HCl", "notation": "A star marks what is bound to the surface. The atoms before a grafted atom count the surface's hydrogens that its ligands have taken, and it may be bonded to more.", "surface": "α-cristobalite SiO₂(101) with 4.9 single silanols per nm², carrying the product of O–H* + WCl₅ → O–WCl₄* + HCl, and then of O–WCl₄* + H₂O → O–WCl₃(OH)* + HCl. Its W atom is bonded to one O and one OH of the face's own", "molecules": ["WCl₅, tungsten pentachloride", "H₂O, water", "HCl, hydrogen chloride"], "series": [{"series": "on α-cristobalite SiO₂(101) with 4.9 single silanols per nm²: first MCl₅ binds at O–H and loses Cl as HCl; then H₂O replaces the grafted group's Cl with OH, releasing HCl; and in this step H₂O replaces the grafted group's Cl with OH, releasing HCl", "what_changes": "the central atom M", "here": "W"}, {"series": "on α-cristobalite SiO₂(101) with 4.9 single silanols per nm²: H₂O replaces one Cl of grafted WCl₅ after another", "what_changes": "the number of ligands already replaced", "here": 1}], "method": {"slab": "The slab was cut from the bulk crystal, with two sheets of tetrahedra. Its lowest layers are held at the bulk's places, and their cut bonds are capped with H. Its top was annealed with the learned potential PET-MAD-S 1.6, and r²SCAN+rVV10 then chose among several forms. The cell has r²SCAN+rVV10's own lattice constants. For this record DFT relaxed all but the 40 held atoms of the slab's 117 (WSi₃₂H₁₆O₆₅Cl₃), in a periodic cell of 12.86 by 12.86 Å at 99° (1.63 nm²) that is 25 Å high.", "dft": "Plane-wave PAW DFT in our DFT code, with a cutoff of 540 eV (around which the plane waves fade out), the Γ point alone, Gaussian smearing of 0.01 eV and a dipole correction. Each gas is one molecule in a box, at the same cutoff. Structures were converged on r²SCAN+rVV10's own forces, to 0.03 eV/Å unless a doubt says otherwise, by our optimiser, in which a learned potential only chooses the next point. Each energy is then a single point with a search for lower electronic states, magnetic ones included. The values in HSE06-D3(BJ), rev-vdW-DF2, RPBE and ωB97M-V are such single points on r²SCAN+rVV10's structures, and not those methods' own minima or saddles. RPBE has no dispersion term, so can put a state that dispersion binds, as it does a large adsorbed molecule, far too high.", "search": "Paths were searched with the potential PET-MAD (PET-MAD-S 1.6, learned from r²SCAN without spin), with D3(BJ) added. From 9 choices of reacting atoms it relaxed 329 poses with the bonds half made, tried to climb from 61 of them to saddles, and drove the bonds from 20 other starts, and found 24 paths, repeats included. The choices were of these sorts: at the grafted W, with the molecule's hydrogen going straight to the Cl; at the grafted W, with the molecule's proton passed on by an OH bonded to one Si; at the grafted W, with the molecule's proton passed on by an OH bonded to one Si and one W. A second learned potential made 192 further searches for saddles and relaxed 200 poses of the adsorbed gas. The path that is given began as the second potential's proposal. 9 of the lowest paths were then tried in DFT. The record gives one that runs downhill from the gas if there is one, and otherwise the lowest, preferring those without side reactions. Each saddle has a negative curvature in DFT, and was followed down on both sides. A lower path, or another reaction altogether, may exist. Any barrier between the gas and the path's start wasn't searched for in DFT. For the product, DFT also began from a like step's form, with this step's elements put in and relaxed on a learned potential.", "zero_point_terms": "They are harmonic, from the vibrations of 15 atoms at and around the reacting bonds, with all the others held. Each is for r²SCAN+rVV10's own states, and needn't suit a method whose value is between others.", "warnings": "The optimiser's points go through the program's interface for dynamics, which can warn of a trajectory's energy whenever the search jumps to an unrelated structure. A real change of electronic state at a given structure shows against its single point, and is then listed as a doubt."}, "known_errors": ["This sort of step missed our check against measurements. Against 4 measured apparent activation energies, of silanes with silica's OH and of water with Al–CH₃, with zero-point terms added, r²SCAN+rVV10 was off by 0.27 eV on average (31% of their mean size), and too low in 2. On the same structures the error was 0.26 eV (30%) in HSE06-D3(BJ), 0.28 eV (33%) in rev-vdW-DF2, 0.48 eV (56%) in RPBE. Of 5 differences over 0.3 eV between those cases, r²SCAN+rVV10 had the right sign in 3, and was off by 0.45 eV (55%) on average. One reference was measured in supercritical CO₂, and one is our slope through two measured rates. No barrier of a metal precursor, or on a nitride, was checked. As a rough test of energies, one molecule's ligand exchanges in r²SCAN+rVV10 released this share of a whole cycle's measured heat, which includes the film's condensation: 72% for Al₂O₃.", "In 97 random steps of this kind, searched with one potential, a second search with twice the tries found a path more than 0.1 eV lower, or one with no barrier, in 16, where barriers averaged 0.9 eV. Three slower ones hadn't ended, and neither search can find a mechanism that wasn't among its routes.", "On our structures, mostly of non-metals, VASP's single points repeated 133 of r²SCAN+rVV10's barriers to 0.008 eV on average (1% of their mean size), and 159 reaction energies to 0.012 eV (1%). A finer k-mesh moved such values by under 0.01 eV on average (under 1%), and by 0.17 eV at most.", "Energies are electronic ones, extrapolated to no smearing, with no zero-point, thermal or entropy terms and no spin–orbit coupling. They hold for this slab and coverage, and the slab's size wasn't varied for this case."], "doubts": ["Some of these results are doubtful; see the notes after them."], "reacting_bonds": {"site_and_mechanism": "at the grafted W, with the molecule's proton passed on by an OH bonded to one Si", "bonds_to_form": ["W111–O118", "H119–O104", "H108–Cl114"], "bonds_to_break": ["O118–H119", "O104–H108"], "bonds_free_to_break_or_stay": ["W111–Cl114"]}, "outcome": "One saddle was found on the path. The path's largest rise is from the adsorbed complex to the products apart.", "values": [{"quantity": "barrier", "definition": "The energy of the saddle less that of the adsorbed complex. The path itself starts 0.58 eV above the latter, and no barrier between those two was calculated.", "eV": {"r²SCAN+rVV10": 1.11, "HSE06-D3(BJ)": 1.13, "rev-vdW-DF2": 1.01, "RPBE": 0.83, "ωB97M-V": 1.15}, "agreement": "The slab's 4 methods with dispersion span 0.14 eV, or 13% of r²SCAN+rVV10's value.", "zero_point_term_to_add_eV": {"r²SCAN+rVV10": -0.1}}, {"quantity": "saddle's energy from the gas", "definition": "The energy of the saddle less that of the reactants apart. It's negative where the saddle lies below the gas's level.", "eV": {"r²SCAN+rVV10": -0.11, "HSE06-D3(BJ)": -0.08, "rev-vdW-DF2": -0.09, "RPBE": 0.02, "ωB97M-V": -0.02}, "agreement": "The slab's 4 methods with dispersion agree on the sign, and span 0.09 eV, or 82% of r²SCAN+rVV10's value.", "zero_point_term_to_add_eV": {"r²SCAN+rVV10": 0.01}}, {"quantity": "reverse barrier", "definition": "The energy of the saddle less that of the path's end.", "eV": {"r²SCAN+rVV10": 0.09, "HSE06-D3(BJ)": 0.15, "rev-vdW-DF2": 0.12, "RPBE": 0.15, "ωB97M-V": 0.14}, "agreement": "The slab's 4 methods with dispersion span 0.06 eV.", "zero_point_term_to_add_eV": {"r²SCAN+rVV10": 0.01}}, {"quantity": "largest rise", "definition": "Each method's own largest rise from one state to a later one, between the reactants and the products, among the states that it calculated. In r²SCAN+rVV10 it's from the adsorbed complex to the products apart.", "eV": {"r²SCAN+rVV10": 1.44, "HSE06-D3(BJ)": 1.4, "rev-vdW-DF2": 1.26, "RPBE": 0.83, "ωB97M-V": 1.41}, "agreement": "The slab's 4 methods with dispersion span 0.18 eV, or 12% of r²SCAN+rVV10's value.", "zero_point_term_to_add_eV": {"r²SCAN+rVV10": -0.16}}, {"quantity": "adsorption energy", "definition": "The energy of the adsorbed complex less that of the reactants apart. It's negative where the gas binds. The value includes a change of the surface's own, in which O103–W111 parted. Only places near the reacting sites were searched.", "eV": {"r²SCAN+rVV10": -1.21, "HSE06-D3(BJ)": -1.2, "rev-vdW-DF2": -1.1, "RPBE": -0.81, "ωB97M-V": -1.17}, "agreement": "The slab's 4 methods with dispersion agree on the sign, and span 0.11 eV, or 9% of r²SCAN+rVV10's value. RPBE, without dispersion, has the same sign as r²SCAN+rVV10.", "zero_point_term_to_add_eV": {"r²SCAN+rVV10": 0.1}}, {"quantity": "reaction energy", "definition": "The energy of the products apart less that of the reactants apart. It's negative where the step releases energy. The surface after was relaxed from this path's end, and may not be in its lowest form.", "eV": {"r²SCAN+rVV10": 0.23, "HSE06-D3(BJ)": 0.2, "rev-vdW-DF2": 0.16, "RPBE": -0.15, "ωB97M-V": 0.24}, "agreement": "The slab's 4 methods with dispersion agree on the sign, and span 0.08 eV, or 35% of r²SCAN+rVV10's value. RPBE, without dispersion, has the opposite sign to r²SCAN+rVV10.", "zero_point_term_to_add_eV": {"r²SCAN+rVV10": -0.06}}, {"quantity": "reaction energy to the lowest product found", "definition": "The same equation's energy, to the lowest product found, which DFT relaxed from a form that this or a like step had reached. This case's series take this value. In it W111 is bonded to O115, O118, O98, Cl112, O103 and Cl113; O118 is bonded to H120 and W111.", "eV": {"r²SCAN+rVV10": -0.05, "HSE06-D3(BJ)": -0.01, "rev-vdW-DF2": -0.05, "RPBE": -0.15, "ωB97M-V": -0.08}, "agreement": "The slab's 4 methods with dispersion agree on the sign, and span 0.07 eV. RPBE, without dispersion, has the same sign as r²SCAN+rVV10."}, {"quantity": "reaction energy before anything leaves", "definition": "The energy of the path's end less that of the reactants apart.", "eV": {"r²SCAN+rVV10": -0.2, "HSE06-D3(BJ)": -0.23, "rev-vdW-DF2": -0.22, "RPBE": -0.13, "ωB97M-V": -0.15}, "agreement": "The slab's 4 methods with dispersion agree on the sign, and span 0.08 eV, or 40% of r²SCAN+rVV10's value. RPBE, without dispersion, has the same sign as r²SCAN+rVV10.", "zero_point_term_to_add_eV": {"r²SCAN+rVV10": 0.0}}, {"quantity": "desorption energy of what leaves", "definition": "The energy of the products apart less that of the path's end. It includes the surface's relaxation afterwards, and no barrier to it was searched for.", "eV": {"r²SCAN+rVV10": 0.43, "HSE06-D3(BJ)": 0.42, "rev-vdW-DF2": 0.38, "RPBE": -0.02, "ωB97M-V": 0.39}, "agreement": "The slab's 4 methods with dispersion agree on the sign, and span 0.05 eV, or 12% of r²SCAN+rVV10's value.", "zero_point_term_to_add_eV": {"r²SCAN+rVV10": -0.06}}], "rate_constants": {"about": "log₁₀ of rates in s⁻¹ over one saddle at one site, by harmonic transition-state theory. Each takes its method's energies, and r²SCAN+rVV10's quantum vibrations of the atoms that the zero-point terms cover, with those under 50 cm⁻¹ raised to that. The spread is that of the methods with dispersion. It isn't the whole error, since tunnelling, other paths, anharmonic motion and the other atoms' entropy are left out. None is given where a barrier is too low for the theory, or from a molecule that the method binds by under 3kT. They haven't been checked against measurements, and aren't rates of growth or etching.", "tables": [{"of": "From the gas over the saddle. It's for a free site and an ideal gas at 1 Torr, and holds while adsorbed molecules mostly desorb again. None is given where they would mostly fill the site. The products lie above this saddle, so the whole step can be far slower.", "rates": [{"celsius": 300, "log10_per_second": {"r²SCAN+rVV10": 3.2, "HSE06-D3(BJ)": 3.0, "rev-vdW-DF2": 3.1, "RPBE": 2.1, "ωB97M-V": 2.4}, "spread_in_decades": 0.8}, {"celsius": 400, "log10_per_second": {"r²SCAN+rVV10": 3.1, "HSE06-D3(BJ)": 2.8, "rev-vdW-DF2": 3.0, "RPBE": 2.1, "ωB97M-V": 2.4}, "spread_in_decades": 0.7}]}, {"of": "From the adsorbed complex over the saddle. The molecule can desorb instead, so this doesn't rank gases by how readily they react. The products lie above this saddle, so the whole step can be far slower.", "rates": [{"celsius": 100, "log10_per_second": {"r²SCAN+rVV10": -1.2, "HSE06-D3(BJ)": -1.5, "rev-vdW-DF2": 0.1, "RPBE": 2.5, "ωB97M-V": -1.9}, "spread_in_decades": 2.0}, {"celsius": 200, "log10_per_second": {"r²SCAN+rVV10": 1.6, "HSE06-D3(BJ)": 1.4, "rev-vdW-DF2": 2.7, "RPBE": 4.6, "ωB97M-V": 1.1}, "spread_in_decades": 1.6}, {"celsius": 300, "log10_per_second": {"r²SCAN+rVV10": 3.5, "HSE06-D3(BJ)": 3.3, "rev-vdW-DF2": 4.3, "RPBE": 5.9, "ωB97M-V": 3.1}, "spread_in_decades": 1.2}, {"celsius": 400, "log10_per_second": {"r²SCAN+rVV10": 4.8, "HSE06-D3(BJ)": 4.6, "rev-vdW-DF2": 5.5, "RPBE": 6.9, "ωB97M-V": 4.4}, "spread_in_decades": 1.1}]}, {"of": "Backwards from the path's end over the saddle. The molecule can desorb instead, so this doesn't rank gases by how readily they react.", "rates": [{"celsius": 100, "log10_per_second": {"r²SCAN+rVV10": 10.5, "HSE06-D3(BJ)": 9.7, "rev-vdW-DF2": 10.1, "RPBE": null, "ωB97M-V": 9.9}, "spread_in_decades": 0.8}, {"celsius": 200, "log10_per_second": {"r²SCAN+rVV10": 10.8, "HSE06-D3(BJ)": 10.2, "rev-vdW-DF2": 10.5, "RPBE": null, "ωB97M-V": 10.3}, "spread_in_decades": 0.6}, {"celsius": 300, "log10_per_second": {"r²SCAN+rVV10": 11.0, "HSE06-D3(BJ)": 10.5, "rev-vdW-DF2": 10.7, "RPBE": null, "ωB97M-V": 10.6}, "spread_in_decades": 0.5}, {"celsius": 400, "log10_per_second": {"r²SCAN+rVV10": 11.1, "HSE06-D3(BJ)": 10.7, "rev-vdW-DF2": 10.9, "RPBE": null, "ωB97M-V": 10.8}, "spread_in_decades": 0.4}]}]}, "states": {"about": "All of these are r²SCAN+rVV10's, unless a key names another method. An atom's number is its place in the cell, and a bonded neighbour is any atom within about 1.3 times the sum of the covalent radii, which at a saddle can be a mere contact. Energies count from the surface before the step, with any arriving gas far away. An imaginary wavenumber is from DFT's curvature along a direction that the optimiser's model gave, so its size is a lower limit. Stiff vibrations are the harmonic ones above 1300 cm⁻¹, of the atoms around the reacting bonds alone. Atoms' moments are Hirshfeld's. A slab's gap and edges are those of the whole thin slab at its k-points, surface states and underside included, so they aren't the material's own. Where a molecule has no bound empty level, its LUMO is a state of its box. The dipole is the whole cell's, and is positive where its positive end is on top.", "in_order": [{"state": "the surface before the step", "is": "a minimum", "lengths_Å": {"H108–Cl114": 2.15, "O104–H108": 0.97, "W111–Cl114": 2.33}, "stiff_vibrations_per_cm": [3448, 3621, 3836], "bonded_neighbours_Å": {"O104": "H108 0.97, Si82 1.62", "H108": "O104 0.97", "W111": "O115 1.85, O98 1.87, O103 2.30, Cl112 2.26, Cl114 2.33, Cl113 2.43", "Cl114": "W111 2.33"}, "bader_charges_e": {"O104": -1.47, "H108": 0.62, "W111": 2.59, "Cl114": -0.54}, "moments_muB": {"cell": 1.0, "W111": 0.75, "Cl112": 0.11}, "gap_eV": {"r²SCAN+rVV10": 1.46, "HSE06-D3(BJ)": 2.58}, "band_edges_from_the_vacuum_eV": {"r²SCAN+rVV10": {"highest_filled": -5.95, "lowest_empty": -4.49}, "HSE06-D3(BJ)": {"highest_filled": -6.72, "lowest_empty": -4.15}}, "dipole_e_Å": -0.28}, {"state": "the arriving gas", "is": "a molecule of H₂O", "lengths_Å": {"O118–H119": 0.96}, "stiff_vibrations_per_cm": [1642, 3811, 3913], "bonded_neighbours_Å": {"O118": "H119 0.96, H120 0.96", "H119": "O118 0.96"}, "bader_charges_e": {"O118": -1.13, "H119": 0.57}, "homo_lumo_gap_eV": {"r²SCAN+rVV10": 7.22, "HSE06-D3(BJ)": 7.97}}, {"state": "the adsorbed complex", "is": "a minimum off the path, the lowest that was found with the gas whole, which may lie at another site", "energy_eV": -1.21, "lengths_Å": {"O118–H119": 0.98, "O118–W111": 2.19, "H120–O103": 1.74}, "stiff_vibrations_per_cm": [1681, 3278, 3398, 3565, 3723, 3864], "bonded_neighbours_Å": {"O103": "H107 0.97, Si81 1.63", "W111": "O115 1.85, O98 1.87, O118 2.19, Cl112 2.28, Cl113 2.31, Cl114 2.45", "O118": "H119 0.98, H120 0.99, W111 2.19", "H119": "O118 0.98", "H120": "O118 0.99"}, "bader_charges_e": {"O103": -1.45, "W111": 2.63, "O118": -1.24, "H119": 0.65, "H120": 0.65, "sum over the atoms from the gas": 0.06}, "moments_muB": {"cell": 1.0, "W111": 0.75}, "gap_eV": {"r²SCAN+rVV10": 1.49, "HSE06-D3(BJ)": 2.6}, "dipole_e_Å": -0.05, "other_bonds_since_the_reactants": "O103–W111 parted"}, {"state": "the path's start", "is": "a minimum", "energy_eV": -0.63, "lengths_Å": {"W111–O118": 2.23, "H119–O104": 1.75, "H108–Cl114": 2.07, "O118–H119": 0.99, "O104–H108": 0.98, "W111–Cl114": 2.42}, "other_bonds_since_the_reactants": "O103–W111 parted"}, {"state": "the saddle", "is": "a saddle", "energy_eV": -0.11, "lengths_Å": {"W111–O118": 1.95, "H119–O104": 0.98, "H108–Cl114": 1.33, "O118–H119": 1.76, "O104–H108": 1.6, "W111–Cl114": 3.33}, "angles_deg": {"H119–O118–W111": 118, "Cl114–W111–O118": 73, "O118–H119–O104": 155, "H108–O104–H119": 95, "O104–H108–Cl114": 164, "W111–Cl114–H108": 87}, "imaginary_wavenumber_per_cm": 42, "stiff_vibrations_per_cm": [2226, 2977, 3412, 3640, 3732], "bonded_neighbours_Å": {"O104": "H119 0.98, Si82 1.63", "H108": "Cl114 1.33", "W111": "O115 1.80, O98 1.94, O118 1.95, Cl113 2.26, Cl112 2.33", "Cl114": "H108 1.33", "O118": "H120 0.97, W111 1.95", "H119": "O104 0.98"}, "bader_charges_e": {"O104": -1.46, "H108": 0.43, "W111": 2.62, "Cl114": -0.45, "O118": -1.17, "H119": 0.66}, "moments_muB": {"cell": 1.0, "W111": 0.76}, "gap_eV": {"r²SCAN+rVV10": 1.37, "HSE06-D3(BJ)": 2.53}, "dipole_e_Å": -0.38, "other_bonds_since_the_reactants": "O103–W111 parted"}, {"state": "the path's end", "is": "a minimum", "energy_eV": -0.2, "lengths_Å": {"W111–O118": 1.95, "H119–O104": 0.98, "H108–Cl114": 1.31, "O118–H119": 1.76, "O104–H108": 1.82, "W111–Cl114": 4.6}, "stiff_vibrations_per_cm": [2467, 2569, 3463, 3628, 3700], "bonded_neighbours_Å": {"O104": "H119 0.98, Si82 1.62", "H108": "Cl114 1.31", "W111": "O115 1.78, O98 1.92, O118 1.95, Cl113 2.28, Cl112 2.33", "Cl114": "H108 1.31", "O118": "H120 0.97, W111 1.95", "H119": "O104 0.98"}, "bader_charges_e": {"O104": -1.48, "H108": 0.38, "W111": 2.62, "Cl114": -0.4, "O118": -1.16, "H119": 0.65}, "moments_muB": {"cell": 1.0, "W111": 0.77}, "gap_eV": {"r²SCAN+rVV10": 1.39, "HSE06-D3(BJ)": 2.55}, "dipole_e_Å": -0.35, "other_bonds_since_the_reactants": "O103–W111 parted"}, {"state": "the surface after the step", "is": "a minimum", "lengths_Å": {"W111–O118": 1.94, "H119–O104": 0.97, "O118–H119": 1.83}, "stiff_vibrations_per_cm": [2586, 3621, 3655, 3699], "bonded_neighbours_Å": {"O104": "H119 0.97, Si82 1.60", "W111": "O115 1.79, O98 1.92, O118 1.94, Cl113 2.28, Cl112 2.33", "O118": "H120 0.97, W111 1.94", "H119": "O104 0.97"}, "bader_charges_e": {"O104": -1.48, "W111": 2.62, "O118": -1.16, "H119": 0.64}, "moments_muB": {"cell": 1.0, "W111": 0.76}, "gap_eV": {"r²SCAN+rVV10": 1.3, "HSE06-D3(BJ)": 2.47}, "band_edges_from_the_vacuum_eV": {"r²SCAN+rVV10": {"highest_filled": -5.49, "lowest_empty": -4.18}, "HSE06-D3(BJ)": {"highest_filled": -6.3, "lowest_empty": -3.83}}, "dipole_e_Å": -0.25, "other_bonds_since_the_reactants": "O103–W111 parted"}, {"state": "the leaving gas", "is": "a molecule of HCl", "lengths_Å": {"H108–Cl114": 1.28}, "stiff_vibrations_per_cm": [2971], "bonded_neighbours_Å": {"H108": "Cl114 1.28", "Cl114": "H108 1.28"}, "bader_charges_e": {"H108": 0.29, "Cl114": -0.29}, "homo_lumo_gap_eV": {"r²SCAN+rVV10": 7.78, "HSE06-D3(BJ)": 8.29}}]}, "structures": {"about": "Positions in Å of the reacting groups and the atoms that hold them, with the vacuum along +z. The slab is periodic in its plane, so two bonded atoms may be printed a cell apart. The minima and saddles are r²SCAN+rVV10's.", "the path's start": "Si82 3.40 2.75 12.77; O98 3.37 -1.21 13.70; O104 3.14 2.11 14.25; H108 3.92 1.77 14.73; W111 3.53 -1.55 15.60; Cl112 2.91 -1.50 17.84; Cl113 1.98 -3.24 15.29; Cl114 4.87 0.43 15.99; O115 5.08 -2.45 15.52; O118 1.95 0.03 15.51; H119 2.23 0.76 14.90; H120 1.87 0.41 16.39", "the saddle": "Si82 3.42 2.76 12.78; O98 3.22 -1.27 13.72; O104 3.30 2.18 14.29; H108 4.51 1.73 15.25; W111 3.22 -1.52 15.64; Cl112 2.79 -1.46 17.92; Cl113 1.98 -3.39 15.38; Cl114 5.27 1.06 16.12; O115 4.95 -1.98 15.71; O118 2.15 0.11 15.55; H119 2.72 1.43 14.53; H120 1.96 0.43 16.44", "the path's end": "Si82 3.43 2.75 12.80; O98 3.19 -1.31 13.72; O104 3.43 2.18 14.31; H108 5.12 2.08 14.98; W111 3.25 -1.44 15.64; Cl112 2.57 -1.46 17.86; Cl113 2.61 -3.61 15.42; Cl114 6.36 1.94 15.37; O115 5.00 -1.19 15.84; O118 2.10 0.13 15.51; H119 2.86 1.44 14.61; H120 1.82 0.40 16.40"}, "notes_on_the_results": {"doubts": ["The path's start lies 0.58 eV above the adsorbed complex. No path up to it was converged, so a higher saddle may lie there. Or a much easier way may start from that complex.", "Another proposed path, which might be lower, came to nothing in DFT. The path has a hump, at which no saddle was found."]}, "run_times": ["search for the lowest product with the learned potential PET-MAD and D3(BJ), 3 runs (118 to 120 atoms): 399 to 563 s each on 16 vCPUs (AMD EPYC, Intel Xeon).", "first guesses at the step's saddles with the learned potential PET-MAD and D3(BJ), 3 runs (118 to 120 atoms): 417 to 995 s each on 16 vCPUs (AMD EPYC).", "relaxations with a learned potential, and not DFT, 4 runs (116 to 120 atoms): 25 to 62 s each on one shared H100.", "checks of the proposed structures with the learned potential PET-MAD and D3(BJ), 4 runs (118 to 120 atoms): 37 to 347 s each on 8 vCPUs (AMD EPYC, Intel Xeon).", "r²SCAN+rVV10 relaxation in our DFT code, with the learned potential PET-MAD choosing the steps, 20 runs (112 to 120 atoms): 32 to 603 s each on 16 vCPUs (AMD EPYC, AMD EPYC 9755, Intel Xeon).", "r²SCAN+rVV10 single point in our DFT code, with a search for lower electronic states, 23 runs (112 to 120 atoms): 43 to 362 s each on 16 vCPUs (AMD EPYC, AMD EPYC 9755, Intel Xeon, Intel Xeon 6975P-C).", "r²SCAN+rVV10 relaxation of a molecule in our DFT code, with the learned potential PET-MAD choosing the steps, 3 runs (2 to 6 atoms): 11 to 123 s each on 8 vCPUs (AMD EPYC).", "r²SCAN+rVV10 single point of a molecule in our DFT code, with a search for lower electronic states, 3 runs (2 to 6 atoms): 12 to 49 s each on 8 vCPUs (AMD EPYC).", "search for the step's paths with the learned potential PET-MAD and D3(BJ) (120 atoms): 13,463 s on 16 vCPUs (AMD EPYC).", "searches for saddles and their ends with a learned potential, and not DFT, 3 runs (120 atoms): 29 to 746 s each on one shared H100.", "turning groups about their bonds, with no energies: 2 s on 4 vCPUs (AMD EPYC).", "r²SCAN+rVV10 search for saddles and their ends in our DFT code, with the learned potential PET-MAD choosing the steps (120 atoms): 24,461 s on 16 vCPUs (Intel Xeon).", "rev-vdW-DF2 single point in our DFT code, with a search for lower electronic states, 2 runs (117 to 118 atoms): 82 to 115 s each on 16 vCPUs (AMD EPYC 9755, Intel Xeon 6975P-C).", "RPBE single point in our DFT code, with a search for lower electronic states, 2 runs (117 to 118 atoms): 38 to 77 s each on 16 vCPUs (AMD EPYC, AMD EPYC 9755).", "HSE06-D3(BJ) single point in our DFT code, with a search for lower electronic states, 2 runs (117 to 118 atoms): 14 s each on one H100.", "ωB97M-V single point in our DFT code, with a search for lower electronic states, 2 runs (117 to 118 atoms): 40 to 44 s each on one H100.", "rev-vdW-DF2 single point of a molecule in our DFT code, with a search for lower electronic states, 2 runs (2 to 3 atoms): 11 to 17 s each on 8 vCPUs (AMD EPYC, Intel Xeon).", "RPBE single point of a molecule in our DFT code, with a search for lower electronic states, 2 runs (2 to 3 atoms): 6 to 8 s each on 8 vCPUs (AMD EPYC).", "HSE06-D3(BJ) single point of a molecule in our DFT code, with a search for lower electronic states, 2 runs (2 to 3 atoms): 12 s each on 8 vCPUs (AMD EPYC).", "ωB97M-V single point of a molecule in our DFT code, with a search for lower electronic states, 2 runs (2 to 3 atoms): 34 to 46 s each on 8 vCPUs (AMD EPYC, AMD EPYC 9755).", "rev-vdW-DF2 single points on 4 structures in our DFT code, with a search for lower electronic states (120 atoms): 402 s on 16 vCPUs (Intel Xeon).", "RPBE single points on 4 structures in our DFT code, with a search for lower electronic states (120 atoms): 196 s on 16 vCPUs (AMD EPYC).", "HSE06-D3(BJ) single points on 4 structures in our DFT code, with a search for lower electronic states (120 atoms): 77 s on one H100.", "ωB97M-V single points on 4 structures in our DFT code, with a search for lower electronic states (120 atoms): 165 s on one H100.", "r²SCAN+rVV10 force constants by finite differences in our DFT code, 5 runs (117 to 120 atoms): 1,048 to 2,588 s each on 16 vCPUs (AMD EPYC, Intel Xeon).", "r²SCAN+rVV10 force constants by finite differences in our DFT code, 2 runs (2 to 3 atoms): 32 to 35 s each on 8 vCPUs (AMD EPYC, Intel Xeon)."]}